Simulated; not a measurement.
{"formula": "CaS", "space_group": "Fm-3m", "property": "relaxed structure and ground state", "method": {"name": "optB86b-vdW", "program": "VASP 6.6.1", "in_general": "The crystal is relaxed with density functional theory in VASP, a plane-wave PAW code, using optB86b-vdW, a nonlocal van der Waals functional, with spin. DFT starts from a learned potential's guess (PET-MAD or PET-OMat) where that lies near the starting structure, and from the starting structure too where the guess goes far. A few collinear magnetic orders are tried wherever a moment survives, and the relaxation keeps the starting symmetry unless such an order lowers it. All this is at 0 K, for perfectly ordered crystals, without zero-point energy, spin–orbit coupling or a Hubbard U. VASP gives the energies, forces and stresses, and our own optimiser moves the atoms and the cell, with the stress corrected for the finite cutoff."}, "values": {"volume_Å3_per_atom": 22.62, "density_g_per_cm3": 2.65, "formation_energy_eV_per_atom": -2.321, "band_gap_eV": 2.3, "least_direct_gap_eV": 3.13, "magnetic_order": "none"}, "structure": {"cell": {"a": 5.656}, "sites": [["Ca", "4a", 0, 0, 0], ["S", "4b", 0.5, 0.5, 0.5]], "relaxed_in": "optB86b-vdW", "starting_structure": "a measured one from the Crystallography Open Database", "before_relaxation": {"space_group": "Fm-3m", "cell": {"a": 5.69}, "sites": [["Ca", "4a", 0, 0, 0], ["S", "4b", 0.5, 0.5, 0.5]]}}, "measured": ["Measured at an unlisted temperature: a = 5.690 Å (Wyckoff, Crystal Structures, volume 1, 1963; COD 9008606). The relaxed volume is 1.8% smaller."], "notes_on_the_results": {"notes": ["Relaxed CaS: space group Fm-3m, 2 atoms in the primitive cell, 22.62 Å³ per atom, 2.65 g/cm³", "Neighbours: Ca has 6 S at 2.83 Å [CaS₆ octahedron]. S has 6 Ca at 2.83 Å. The shortest Ca–Ca distance is 4.00 Å.", "Formation energy: −2.321 eV per atom, from fcc Ca (space group Fm-3m) and orthorhombic S₈ (space group Fddd).", "Magnetism: no moments survive from a start with parallel spins.", "Band gap (optB86b-vdW): 2.30 eV, indirect, from Γ to X. The least direct gap is 3.13 eV, at X."]}, "run_times": {"this_calculation": ["VASP, optB86b-vdW single point, 2 runs (2 atoms): 10 s (5×5×5 k-mesh, spin-polarised, light settings) and 13 s (432 k-points) on 16 vCPUs.", "The learned potential PET-OMat, finite-difference Hessian to precondition DFT's relaxation (2 atoms): 8 s on 4 vCPUs (AMD EPYC).", "VASP, optB86b-vdW relaxation (2 atoms, 5×5×5 k-mesh, 3 steps): 17 s on 16 vCPUs (Intel Xeon).", "VASP, optB86b-vdW single point with band energies (2 atoms, 6×6×6 k-mesh, bands at 80 k-points): 25 s on 16 vCPUs (AMD EPYC).", "Together these used 18 vCPU-minutes."]}}